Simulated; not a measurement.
{"formula": "Rb3Sc(AsO4)2", "space_group": "P-3m1", "property": "band gap", "method": {"name": "HSE06, without phonons or spin–orbit coupling, but for the values that name the coupling", "program": "dft", "known_error": "In our tests on crystals other than halides to which it gave 4 to 6 eV, HSE06 missed 14 measured band gaps by 0.4 eV on average, nearly always too narrow, and 28 edges of absorption by as much, either way."}, "notes": ["HSE06's band edges were sought on its k-mesh, at points where the ground state's bands lie at or near their edges, and where its own levels pointed to a narrower gap. So a place that symmetry doesn't fix is usually taken from those bands, and is only rough.", "Coordinates of k are in the reciprocal axes of the conventional cell."], "values": {"band_gap_eV": 5.78, "gap_type": "indirect", "valence_top_at": "K", "conduction_bottom_at": "Γ", "least_direct_gap_eV": 6.0, "least_direct_gap_at": "near k = (0.03, 0, 0.16)", "band_gap_with_spin_orbit_eV": 5.78}, "structure": {"cell": {"a": 5.751, "c": 7.98}, "sites": [["Rb", "1a", 0, 0, 0], ["Rb", "2d", "1/3", "2/3", 0.2704], ["Sc", "1b", 0, 0, 0.5], ["As", "2d", "1/3", "2/3", 0.7246], ["O", "2d", "1/3", "2/3", 0.9319], ["O", "6i", 0.1728, 0.8272, 0.6518]], "relaxed_in": "r²SCAN", "starting_structure": "a calculated one from the Alexandria database"}, "ground_state": {"method": "r²SCAN", "program": "dft", "energy_above_hull_meV_per_atom": 0, "band_gap_eV": 4.59, "magnetic_order": "none"}, "notes_on_the_results": {"notes": ["Spin–orbit coupling doesn't change the gap in r²SCAN on this structure, and so is taken not to change HSE06's."]}, "run_times": {"this_property": ["HSE06 single point with band energies (14 atoms, 36 k-points, bands at 4 k-points): 10 s on 16 vCPUs (AMD EPYC).", "r²SCAN+SOC single point with band energies (14 atoms, 48 k-points, with a search for the band edges over many further k-points): 8 s on 16 vCPUs (Intel Xeon).", "Together these used 4.8 vCPU-minutes.", "Of these, the runs added for a study of the band edges with spin–orbit coupling (methods run: r²SCAN+SOC) used 2.1 vCPU-minutes.", "A calculation may also rest on runs that weren't added for it."]}}